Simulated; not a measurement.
{"formula": "CsKBa2I6", "space_group": "R3", "property": "Bader charges", "method": {"name": "r²SCAN+rVV10, with Bader's analysis of the density", "program": "our DFT code", "known_error": "In our tests on over 100 crystals, our DFT code's and VASP's mean charges of an element differed by 0.01 e in the median, and by about 0.3 e at most, in perchlorates, where our DFT code's match a calculation with all the electrons."}, "notes": ["A Bader charge is not an oxidation state: in a salt it's usually smaller, and in an alloy it also counts how the atoms share the space.", "Our own script averages the atoms' charges, and gives any maximum of the density on a bond between two like atoms of a non-metal or metalloid to those atoms.", "The values leave out spin–orbit coupling.", "The remaining notes are on the crystal's structure and ground state.", "The gap of a halide in r²SCAN+rVV10 is typically 25 to 35% too narrow, by our tests.", "With spin–orbit coupling a gap in r²SCAN+rVV10 is usually too narrow, so it needn't be nearer the real one than the gap without."], "structure": {"cell": {"a": 9.048, "c": 22.68}, "sites": [["Cs", "3a", 0, 0, 0], ["K", "3a", 0, 0, 0.483], ["Ba", "3a", 0, 0, 0.2734], ["Ba", "3a", 0, 0, 0.7814], ["I", "9b", 0.0237, 0.3729, 0.5408], ["I", "9b", 0.0241, 0.6107, 0.0401]], "relaxed_in": "r²SCAN+rVV10", "starting_structure": "a calculated one from the Alexandria database"}, "values": {"mean_charges_e": {"Cs": 0.84, "K": 0.85, "Ba": 1.52, "I": -0.79}, "mean_basin_volumes_Å3": {"Cs": 41.1, "K": 23.7, "Ba": 29.8, "I": 61.2}}, "ground_state": {"method": "r²SCAN+rVV10", "program": "our DFT code", "energy_above_hull_meV_per_atom": 91, "magnetic_order": "none"}, "notes_on_the_results": {"notes": ["The basins leave out 8% of the cell, where the density is under 0.001 electrons per bohr³."]}, "run_times": {"this_property": ["Our DFT code, r²SCAN+rVV10 single point with Bader charges (10 atoms, 4×4×4 k-mesh): 62 s on 4 vCPUs (Intel Xeon)."]}}